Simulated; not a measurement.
{"formula": "CsK2F3", "space_group": "P-3m1", "property": "Bader charges", "method": {"name": "r²SCAN, with Bader's analysis of the density", "program": "our DFT code", "known_error": "In our tests on over 100 crystals, our DFT code's and VASP's mean charges of an element differed by 0.01 e in the median, and by about 0.3 e at most, in perchlorates, where our DFT code's match a calculation with all the electrons."}, "notes": ["A Bader charge is not an oxidation state: in a salt it's usually smaller, and in an alloy it also counts how the atoms share the space.", "Our own script averages the atoms' charges, and gives any maximum of the density on a bond between two like atoms of a non-metal or metalloid to those atoms.", "The remaining notes are on the crystal's structure and ground state.", "The gap of a halide in r²SCAN is typically 25 to 35% too narrow, by our tests."], "values": {"mean_charges_e": {"Cs": 0.88, "K": 0.88, "F": -0.88}, "mean_basin_volumes_Å3": {"Cs": 33.2, "K": 20.1, "F": 18.3}}, "structure": {"cell": {"a": 3.918, "c": 9.649}, "sites": [["Cs", "1a", 0, 0, 0], ["K", "2d", "1/3", "2/3", 0.3477], ["F", "1b", 0, 0, 0.5], ["F", "2d", "1/3", "2/3", 0.8048]], "relaxed_in": "r²SCAN", "starting_structure": "a calculated one from the Open Quantum Materials Database"}, "ground_state": {"method": "r²SCAN", "program": "our DFT code", "energy_above_hull_meV_per_atom": 20, "magnetic_order": "none"}, "run_times": {"this_property": ["Our DFT code, r²SCAN single point with Bader charges (6 atoms, 400 k-points): 9 s on 4 vCPUs (Intel Xeon)."]}}